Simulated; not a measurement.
{"formula": "Y2NiRuAl", "space_group": "Imm2", "property": "Mössbauer parameters", "of": {"nucleus": "99Ru"}, "method": {"name": "r²SCAN", "program": "dft", "known_error": "In our tests its isomer shifts missed 11 measured ones by 0.06 mm/s on average, of a range of 1.9."}, "notes": ["The parameters are for atoms at rest. Velocities are for the γ ray of 89.4 keV. The coupling is eQVzz, for the excited level's tabulated quadrupole moment Q of +231 mb (Stone, IAEA, INDC(NDS)-0833, 2021).", "The isomer shift is against Ru metal, from the density at the nucleus by a straight line that is fitted to the measured shifts of 11 sites. Four of those are complex ions, which we calculated in salts of our own choice. We haven't compared this nucleus's calculated couplings with measured ones."], "values": {"sites": {"Ru": {"isomer_shift_mm_per_s": 0.03, "quadrupole_coupling_mm_per_s": -0.98, "Vzz_1e21_V_per_m2": -12.6, "asymmetry": 0.59, "Vzz_axis": "along c (towards a neighbouring Ni)"}}}, "structure": {"cell": {"a": 4.064, "b": 8.462, "c": 5.64}, "sites": [["Y", "4d", 0, 0.2997, 0], ["Ni", "2a", 0, 0, 0.2506], ["Ru", "2a", 0, 0, 0.7257], ["Al", "2b", 0, 0.5, 0.4953]], "relaxed_in": "r²SCAN", "starting_structure": "a calculated one from the Open Quantum Materials Database"}, "ground_state": {"method": "r²SCAN", "program": "dft", "energy_above_hull_meV_per_atom": 0, "magnetic_order": "none"}, "notes_on_the_results": {"notes": ["By Löwdin's projections, Ru's d orbitals hold 7.64 electrons, and dxy + dx²−y² − (dxz + dyz)/2 − dz² is +0.08, with z along the axis of Vzz. These counts move charge from anions to cations, so they compare only between sites with like neighbours, and to about 0.03 electron. A positive imbalance makes Vzz more positive, but uneven p orbitals, which aren't counted, often outweigh it."]}, "run_times": {"this_property": ["r²SCAN single point with electric field gradients (5 atoms, 4,000 k-points): 17 s on 16 vCPUs (AMD EPYC).", "r²SCAN single point with electric field gradients (5 atoms, 1,944 k-points): 42 s on 4 vCPUs (AMD EPYC).", "r²SCAN single point (5 atoms, 864 k-points): 30 s on 4 vCPUs (AMD EPYC).", "Together these used 9.3 vCPU-minutes."]}}